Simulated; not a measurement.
{"property": "core-level binding energies and their shifts (XPS)", "surface": "bare GaAs(110)", "species": "BCl3 (boron trichloride), adsorbed whole. Its B is bonded to 1 As of the surface.", "structure_from": "r²SCAN+rVV10 in our DFT code relaxed it, after a search with a learned potential. It's the lowest structure found in which the adsorbate stays whole, and its reactions, which may lead lower, weren't searched for. In that functional it lies at -1.08 eV from the clean slab and the free adsorbate.", "series": ["Core levels after adsorption of chlorinating gases on bare GaAs(110), changing the gas", "Core levels after adsorption of BCl3 on the bare (110) faces of zinc-blende semiconductors, changing the compound"], "slab": "The slab was cut from the bulk crystal, with 5 atomic layers and a bare, relaxed back. The lowest 2 are held. Here its cell has 30 Ga, 30 As, B and 3 Cl in all, on 1.35 nm², which makes 0.74 of the added species per nm².", "definition": "A binding energy is the energy that takes one electron out of that atom's core shell, with the other electrons relaxed and the nuclei held, as in the main line of an X-ray photoelectron spectrum (XPS). It counts from the clean face's vacuum level, with the substrate's own lines held where they are on the clean face, as spectra are aligned in practice. A measured spectrum counts from the sample's Fermi level, and so lies several eV lower, so it's the distances between the lines here, the substrate's included, that compare with one. A shift is this line less the other, so that a positive one is a higher binding energy. Its initial-state part is the change in the depth of the shell's Kohn–Sham level without a hole, and its final-state part is the rest, which is negative where the hole is better screened. Satellites, multiplets and vibrations are left out.", "method": "Plane-wave PAW DFT in VASP 6.6.1, in r²SCAN, HSE06 and PBEsol, all on that one structure, with a cutoff of 450 eV, real-space projectors, Gaussian smearing of 0.05 eV, a shifted 2×2 mesh, and the Coulomb kernel cut off across the vacuum. The PAW files are Ga_d, As_GW, B and Cl_GW. Each energy is the difference of two self-consistent total energies, with and without the hole (ΔSCF). The hole is spherical and has no spin, and the rest of the core is frozen. The runs have no spin. The electron leaves the slab. Our own classical correction turns the thin slab, with a hole in every cell, into a thick solid with one hole. It treats the hole as a charge in a layered dielectric (after Komsa and Pasquarello, Phys. Rev. Lett. 110, 095505, 2013), whose permittivity is the slab's own answer to a field in r²SCAN. With a hole the bands' fillings are held, with few or no empty bands, so VASP's warnings of too few bands and of their order are expected. The energy is minimised until a step gains under 3 meV, or for at most 16 steps (twice, if those still gain over 30), in PBEsol from the ground state's orbitals, and then in each other functional from the last one's. That aims at the state which grows out of the ground state, though where the hole pulls an empty level down, electrons can drift into it. HSE06 took one point of that mesh, plus r²SCAN's change from there to the whole mesh. Charges are Bader's, from critic2, and count the hole's own. They're only a rough guide to a shift, since a hole makes its atom's basin swell, and the border between two atoms of one element moves easily. So a species' gain of Bader electrons overstates what the hole draws from the slab, most of all where its atom is bonded to the surface. A bond here is a distance within about 0.4 Å of the sum of two covalent radii.", "scale": "The calculation gives only differences, so each functional is made to match one measured line of each element, which no shift depends on: B 1s at 199.98 eV in BCl3 gas (as given by Beach, 1985); Cl 2p3/2 at 207.39 eV in HCl gas (as given by Beach, 1985); As 3d5/2 at 41.7 eV from the Fermi level in arsenic (as given by the X-Ray Data Booklet), with HSE06 made to match r²SCAN on AsH3 gas instead; Ga 2p3/2 at 1116.4 eV from the Fermi level in gallium (as given by the X-Ray Data Booklet), with HSE06 made to match r²SCAN on GaMe3 gas instead. ", "known_errors": "Our lab check was on bare and ended faces of Si, Ge, diamond and SiC, small organic molecules on Si and Ge, and bare III–V faces. r²SCAN missed 31 measured shifts between two lines of one element in one sample by 0.12 eV on average, or 25% of their mean size (HSE06 by 0.12 eV and PBEsol by 0.14 eV), and by 0.6 at most, and had the right sign in 24 of the 25 of 0.2 eV or more. It missed 6 distances between lines of unlike elements by 0.17 eV on average, or 0.06% (HSE06 by 0.16 eV and PBEsol by 0.24 eV), and by 0.3 at most. In a change of those from one species or surface to another it missed by 0.23 eV, or 25% of the changes' mean size. That met our own marks. It had no case like this one, with such a species on this sort of substrate, so these values' errors may be larger. The scale of As and Ga is set in a metallic crystal, and carries over to other materials less well. On such scales r²SCAN's binding energies of gases were off from measurements by -0.1 to +0.1 eV for Sn, -1.2 to -0.3 eV for Ti, -1.1 to -0.3 eV for Cr, +0.3 to +0.4 eV for Fe and +0.2 to +0.9 eV for Co (at most 0.3%), and no other element was tested. A distance between such a line and another element's has that error too, and shifts between like compounds should be surer. On the molecules by which we chose the PAW files, r²SCAN's shifts differed on average from those of all-electron PySCF, whose whole core relaxes, by 0.10 eV for B (3%; 5 molecules; 0.12 eV in the final-state part alone), 0.09 eV for Cl (3%; 7 molecules; 0.03 eV in the final-state part alone), 0.07 eV for As (3%; 3 molecules; 0.03 eV in the final-state part alone) and 0.04 eV for Ga (2%; 4 molecules; 0.29 eV in the final-state part alone). In tests on a few insulators and semiconductors, a line moved by 0.03 eV on average and 0.16 at most with the holes twice as far apart, at the same coverage (21 holes, in PBEsol); by 0.03 eV on average and 0.10 at most with a thicker slab (9 holes, in PBEsol); by 0.01 eV on average and 0.08 at most with a finer k-mesh (15 holes, in PBEsol); by 0.03 eV on average and 0.13 at most with a cutoff of 600 eV and exact projectors (9 holes, in r²SCAN). Between our thin slabs of one compound, the distance of the substrate's own lines from each other varies by up to about 0.4 eV (0.7 in SrTiO₃). No shift of a surface species from a free molecule was checked against measurements, and such a one also has the error of the face's vacuum level. The lines are for this coverage, and include the field of the species in the other cells. In three PBEsol tests outside metals, a quarter of the coverage moved a line by 0.14 to 0.37 eV, or 14 to 27% of the species' change to the vacuum level. A line also depends on its structure: bonds 0.02 Å shorter moved one molecule's Hf 4f by 0.22 eV.", "substrate": {"about": "Its own lines are of a hole on one atom near the clean slab's middle, which is only 4 Å under its outermost atoms, moved by their initial-state shifts to the mean of that element's atoms there.", "binding_energy_eV": {"Ga 2p3/2": {"r²SCAN": 1121.82, "HSE06": 1121.84, "PBEsol": 1121.66}, "As 3d5/2": {"r²SCAN": 45.7, "HSE06": 45.74, "PBEsol": 45.76}}, "electronic_permittivity_in_the_slab's_middle_in_r²SCAN": 11.7, "change_of_the_vacuum_level_from_the_clean_face's_in_r²SCAN_eV": 0.36}, "lines": [{"line": "B 1s", "atom": "B1", "which_is": "B in BCl3, bonded to 3 Cl, and to As of the surface", "atoms_like_it_with_itself": 1, "bond_lengths_ang": {"Cl": [1.8, 1.9, 1.9], "surface As": [2.13]}, "height_over_the_clean_face's_outermost_heavy_atom_ang": 1.4, "binding_energy_eV": {"r²SCAN": 196.99, "HSE06": 196.93, "PBEsol": 197.06}, "shifts": [{"from": "free BCl3's B bonded to 3 Cl", "eV": {"r²SCAN": -2.99, "HSE06": -3.05, "PBEsol": -2.92}, "initial-state_part_in_r²SCAN_eV": -0.4, "final-state_part_in_r²SCAN_eV": -2.59}], "in_r²SCAN": {"bader_charge_without_and_with_the_hole_e": [1.59, 0.25], "species'_gain_of_bader_electrons_with_the_hole": 0.78, "correction_for_the_hole's_images_already_included_eV": 2.32}}, {"line": "Cl 2p3/2", "atom": "Cl2", "which_is": "Cl in BCl3, bonded to B", "atoms_like_it_with_itself": 1, "bond_lengths_ang": {"B": [1.8]}, "height_over_the_clean_face's_outermost_heavy_atom_ang": 2.9, "binding_energy_eV": {"r²SCAN": 204.13, "HSE06": 204.09, "PBEsol": 204.13}, "shifts": [{"from": "free BCl3's Cl bonded to B", "eV": {"r²SCAN": -2.75, "HSE06": -2.8, "PBEsol": -2.74}, "initial-state_part_in_r²SCAN_eV": -0.87, "final-state_part_in_r²SCAN_eV": -1.88}], "in_r²SCAN": {"bader_charge_without_and_with_the_hole_e": [-0.7, 0.03], "species'_gain_of_bader_electrons_with_the_hole": 0.36, "correction_for_the_hole's_images_already_included_eV": 2.58}}, {"line": "Cl 2p3/2", "atom": "Cl3", "which_is": "Cl in BCl3, bonded to B", "atoms_like_it_with_itself": 2, "bond_lengths_ang": {"B": [1.9]}, "height_over_the_clean_face's_outermost_heavy_atom_ang": 1.3, "binding_energy_eV": {"r²SCAN": 204.26, "HSE06": 204.24, "PBEsol": 204.25}, "shifts": [{"from": "free BCl3's Cl bonded to B", "eV": {"r²SCAN": -2.61, "HSE06": -2.66, "PBEsol": -2.62}, "initial-state_part_in_r²SCAN_eV": -0.22, "final-state_part_in_r²SCAN_eV": -2.39}], "in_r²SCAN": {"bader_charge_without_and_with_the_hole_e": [-0.68, -0.02], "species'_gain_of_bader_electrons_with_the_hole": 0.36, "correction_for_the_hole's_images_already_included_eV": 2.32}}, {"line": "As 3d5/2", "atom": "As4", "which_is": "surface As bonded to 3 Ga, and to B of the species", "atoms_like_it_with_itself": 1, "bond_lengths_ang": {"Ga": [2.45, 2.45, 2.47], "species B": [2.13]}, "height_over_the_clean_face's_outermost_heavy_atom_ang": -0.3, "binding_energy_eV": {"r²SCAN": 46.17, "HSE06": 46.23, "PBEsol": 46.19}, "shifts": [{"from": "the substrate's own line", "eV": {"r²SCAN": 0.48, "HSE06": 0.5, "PBEsol": 0.43}, "initial-state_part_in_r²SCAN_eV": 0.28, "final-state_part_in_r²SCAN_eV": 0.2}], "in_r²SCAN": {"bader_charge_without_and_with_the_hole_e": [-0.58, -0.73], "correction_for_the_hole's_images_already_included_eV": 2.13}}], "agreement_of_the_functionals": {"shifts_whose_sign_they_agree_on": 4, "shifts_whose_sign_they_disagree_on": 0, "their_mean_span": "0.08 eV, or 3% of the shifts' mean size"}, "clean_face's_top_atoms'_binding_energies_in_r²SCAN_eV": ["As bonded to 3 Ga, 0.0 Å deep: 45.49"], "structure": {"about": "In Å, with z along the outward normal. The atoms with lines are numbered, and the rest of the species and the slab's nearest atoms follow.", "cell_ang": [[11.98, 0.0, 0.0], [0.0, 11.295, 0.0], [0.0, 0.0, 22.0]], "atoms": ["B1 0.00 0.00 0.00", "Cl2 0.00 -0.95 1.53", "Cl3 -1.55 1.09 -0.04", "As4 0.00 -1.37 -1.63", "Cl 1.55 1.09 -0.04", "Ga -2.13 -2.53 -2.02", "Ga 2.13 -2.53 -2.02", "Ga 0.00 -0.03 -3.71", "Ga -1.93 2.97 -1.88", "Ga 1.93 2.97 -1.88"]}, "run_times": ["the ground state of a slab in VASP, in PBEsol and then r²SCAN, with its answer to a field (64 atoms): 549 s on 16 vCPUs (AMD EPYC).", "the ground state of a slab in VASP, in PBEsol and then r²SCAN and then HSE06 (64 atoms): 1,051 s on 16 vCPUs (AMD EPYC).", "a core hole of a slab in VASP, in PBEsol and then r²SCAN, 4 runs (64 atoms): 455 to 626 s each on 16 vCPUs (AMD EPYC, Intel Xeon).", "a core hole of a slab in VASP, in PBEsol and then r²SCAN and then HSE06, 4 runs (64 atoms): 632 to 1,263 s each on 16 vCPUs (AMD EPYC, Intel Xeon)."]}